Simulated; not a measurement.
{"formula": "CaNiGa3", "space_group": "I4mm", "property": "orbital make-up of the electronic states", "method": {"name": "r²SCAN, with Löwdin's projections of the states", "program": "our DFT code", "known_error": "In our tests on 61 crystals, our DFT code and VASP agreed within 0.05 eV on a centre and 1 point on a share nine times in ten, but another choice of orbitals often changes a share by 10 to 60% of itself, and typically moves a centre by 0.1 eV, or by 0.3 for an early metal's d and 0.7 for a metal's p."}, "notes": ["Our DFT code projects the states on free atoms' orbitals, made orthogonal by Löwdin's method, and our own script averages over energy, so counts and shares are approximate.", "A shell's centre is the mean energy of the middle 80% of its filled states, over all its element's atoms, and its marks are the means around their 10% and 90% points. Its count includes its share of the bonds, so a formally empty shell has one too.", "Energies are from the Fermi level, and states are counted down to −12 eV, or −17 for Ga 4s and Ga 4p. A shell may have gaps between its marks, so its centre is a mean and needn't be a level. Weight in a distant band can pull a mark far out, and the centre too.", "Densities of states are of both spins, and are converged to about 5%, except beside narrow peaks and in dips. Those at the Fermi level are averaged over about 0.1 eV, so beside a steep edge they take in its tail.", "The rest of the states lies in shells that aren't named, such as most elements' outer s, or in no orbital, as between the atoms. Most metals' empty p shells aren't projected on, so their neighbours' counts and shares take in part of that weight.", "The empty d shell of Ca is projected on for the shares, and not for the counts.", "The d shell of Ca is wide enough to take in part of the neighbours' states, so its weight at the Fermi level can be too high."], "values": {"filled_shells": {"Ni 3d": {"electrons_per_atom": 8.9, "centre_eV": -1.86, "lower_mark_eV": -2.9, "upper_mark_eV": -0.9}, "Ga 4s": {"electrons_per_atom": 1.2, "centre_eV": -6.28, "lower_mark_eV": -9.6, "upper_mark_eV": -2.3}, "Ga 4p": {"electrons_per_atom": 2.4, "centre_eV": -3.11, "lower_mark_eV": -7.7, "upper_mark_eV": -0.5}}, "states_at_the_fermi_level_per_eV_per_atom": 0.44, "mean_states_per_eV_per_atom_in_ranges_from_the_fermi_level": {"−1.5 to 0 eV": 0.67, "−0.3 to 0 eV": 0.46, "0 to 0.3 eV": 0.41, "0 to 1.5 eV": 0.33}, "shares_at_the_fermi_level_percent": {"Ga 4p": 47, "Ni 3d": 24, "Ca 3d": 16, "Ga 4s": 7, "the rest": 5}, "states_at_the_fermi_level_per_eV_per_atom_of_its_element": {"Ca 3d": 0.36, "Ni 3d": 0.54, "Ga 4s": 0.049, "Ga 4p": 0.35}}, "structure": {"cell": {"a": 4.162, "c": 10.329}, "sites": [["Ca", "2a", 0, 0, 0], ["Ni", "2a", 0, 0, 0.3707], ["Ga", "2a", 0, 0, 0.5964], ["Ga", "4b", 0, 0.5, 0.2584]], "relaxed_in": "r²SCAN", "starting_structure": "a calculated one from the Open Quantum Materials Database"}, "ground_state": {"method": "r²SCAN", "program": "our DFT code", "energy_above_hull_meV_per_atom": 52, "magnetic_order": "none"}, "notes_on_the_results": {"notes": ["Within 1.5 eV of the Fermi level the density of states, per eV and atom and averaged over about 0.1 eV, is highest (1.32) at the lower end of that range. Within 1.5 eV of the Fermi level it is lowest (0.23) at the upper end of that range."]}, "run_times": {"this_property": ["Our DFT code, r²SCAN single point with density of states, 2 runs (5 atoms, 9×9×9 k-mesh, 17×17×17 k-mesh for the density of states): 45 to 47 s each on 4 vCPUs (AMD EPYC).", "Of these, the runs added for the analysis of the shells (methods run: r²SCAN) used 3.0 vCPU-minutes.", "Of these, the runs added for the analysis of the Fermi level (methods run: r²SCAN) used 3.1 vCPU-minutes.", "A calculation may also rest on runs that weren't added for it."]}}